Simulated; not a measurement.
{"formula": "Hf3TaN2", "space_group": "Cmcm", "property": "band gap", "method": {"name": "HSE06, without phonons or spin–orbit coupling, but for the values that name the coupling", "program": "dft", "known_error": "In our tests HSE06 closed several narrow gaps, of up to 0.3 eV, and an optical one of 0.75 eV. A zero can also be false where the real crystal has a lower symmetry."}, "notes": ["The calculation keeps the crystal's symmetry, so it could miss a gap that needs orbitals or charges to order, or atoms to pair."], "structure": {"cell": {"a": 7.541, "b": 7.347, "c": 6.418}, "sites": [["Hf", "4c", 0, 0.2067, 0.25], ["Hf", "8e", 0.293, 0, 0], ["Ta", "4c", 0, 0.7975, 0.25], ["N", "4a", 0, 0, 0], ["N", "4c", 0, 0.5056, 0.25]], "relaxed_in": "r²SCAN", "starting_structure": "a calculated one from the Alexandria database"}, "values": {"band_gap_eV": 0.0, "band_gap_with_spin_orbit_eV": 0.0}, "ground_state": {"method": "r²SCAN", "program": "dft", "energy_above_hull_meV_per_atom": 102, "band_gap_eV": 0.0, "band_gap_with_spin_orbit_eV": 0.0, "magnetic_order": "none"}, "notes_on_the_results": {"notes": ["When HSE06 is made self-consistent with spin–orbit coupling, there is still no gap."]}, "run_times": {"this_property": ["HSE06 single point with band energies (12 atoms, 108 k-points, bands at 8 k-points): 5.0 min on 16 vCPUs (Intel Xeon).", "HSE06 single point (12 atoms, 108 k-points): 79 s on 16 vCPUs (AMD EPYC).", "r²SCAN+SOC single point with band energies (12 atoms, 150 k-points, with a search for the band edges over many further k-points): 24 s on 16 vCPUs (AMD EPYC).", "HSE06+SOC single point with band energies (12 atoms, 108 k-points, bands at 2 k-points): 4.5 min on 32 vCPUs (AMD EPYC).", "Together these used 4.2 vCPU-hours."]}}